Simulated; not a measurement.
{"formula": "RuSi", "space_group": "Immm", "property": "plasma frequency and Fermi velocity", "method": {"name": "r²SCAN", "program": "The DFT code and BoltzTraP2 26.3.1", "known_error": "In our tests on 28 metals, its plasma frequencies missed the measured ones by 13% in the median and were mostly too high, most of all in the magnets Fe and FeSn, at 1.7 and 2.6 times the measured."}, "notes": ["BoltzTraP2 interpolated the bands from 645 irreducible k-points. The sums over the Fermi surface are at 300 K, without spin–orbit coupling. The plasma frequency is Drude's, unscreened. All electrons are taken to have one mean free path λ, which isn't calculated. Correlations that make electrons heavier are left out."], "structure": {"cell": {"a": 2.939, "b": 4.988, "c": 7.247}, "sites": [["Ru", "4i", 0, 0, 0.2909], ["Si", "4g", 0, 0.2436, 0]], "relaxed_in": "r²SCAN", "starting_structure": "a calculated one from the Alexandria database"}, "values": {"plasma_frequency_eV": 4.19, "rms_fermi_velocity_1e5_m_per_s": 4.9, "resistivity_times_mean_free_path_1e-16_ohm_m2": 14.2, "lowest_plasma_frequency_eV": 2.32, "highest_plasma_frequency_eV": 5.32, "resistivity_times_mean_free_path_along_best_axis_1e-16_ohm_m2": 8.81, "resistivity_times_mean_free_path_along_worst_axis_1e-16_ohm_m2": 48.7}, "ground_state": {"method": "r²SCAN", "program": "dft", "energy_above_hull_meV_per_atom": 45, "magnetic_order": "none"}, "notes_on_the_results": {"notes": ["The plasma frequency is 5.32 eV along a, 4.36 along b and 2.32 along c, with a root mean square of 4.19.", "The resistivity times λ is 8.81 × 10⁻¹⁶ Ω m² along a, 12.9 along b and 48.7 along c, with a harmonic mean of 14.2.", "The remaining notes are on the crystal's structure and ground state.", "The crystal lies 45 meV per atom above another structure of this formula, one from the Materials Project in space group P2_13."]}, "run_times": {"this_property": ["r²SCAN single point with band energies, 3 runs (4 atoms, 864 k-points): from 7 s (bands at 244 k-points) to 9 s (bands at 320 k-points) on 4 vCPUs (AMD EPYC), summing to 25 s.", "BoltzTraP2, band interpolation and Boltzmann transport, 2 runs (4 atoms, 3 bands): 6 s (244 irreducible k-points) and 7 s (645 irreducible k-points) on 4 vCPUs (Intel Xeon).", "Together these used 2.5 vCPU-minutes."]}}